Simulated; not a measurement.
{"series": "Films of melt-quenched TaN between two crystals of NiAl(110)", "what_changes": "the film's thickness", "about": "These values are gathered from the members' own records, and the series may have further members that aren't given here. A pair of members is compared in the methods that have both. The methods disagree on it if two put it in opposite orders, each by more than any stated margin, and it's otherwise too close to tell if one is within that margin. Signs are counted likewise. A percentage is null where the mean size is within the margin. Agreement between methods doesn't show that they're right.", "quantities": [{"quantity": "the specific resistance at 300 K, in fΩ m²", "methods_and_checks": ["Landauer transmission at zero bias between perfect leads, by plane-wave DFT, with every method on one structure. The value is 1/G − (1/G₁ + 1/G₂)/2, where G₁ and G₂ are the ballistic conductances of the two leads alone. Each quenched film is another random sample. In our first ten, a film's three samples spanned a median 19% in resistance, and 5% (but up to 42%) in rigid work. So a difference of that size between members may be chance, however well the methods agree on it. This method missed its lab check. On sharp joins of 27 pairs of elemental metals, the main method differed from the resistances measured in cold, mostly sputtered multilayers by a factor of 1.8 on average, with 16 too high, and several off by over threefold. A magnet counted by a quarter of the sum of its two spins' resistances. Without the 4 pairs that mix most in those samples the mean factor was 1.6. Where two pairs' measurements differ by over 75%, it ordered them rightly 83% of the time. Through a layer of h-BN it was many orders of magnitude under the one measurement, whose transferred sheet may not have been in clean contact. We found no usable measurement for a conducting liner, a residue or a compound's join."], "members": [{"member": "about 5 Å of melt-quenched TaN", "note": "The film is disordered, apart from any layering: in its most ordered slice of 16 heavy atoms, the strongest Bragg peak off the normal has 0.68 of a lattice's amplitude, against 0.62 for random places. Of its 19 N atoms, the lower lead bonds to 4 and the upper to 3. So its formula is only what was put in, and its own metal has less N to itself than in bulk TaN. Other samples, in r²SCAN: 2.54 (0.06 J/m² higher) and 2.78 (0.12 J/m² higher).", "r²SCAN": 2.73, "PBEsol": 2.54, "LAK": 2.92}, {"member": "about 10 Å of melt-quenched TaN", "note": "The film is disordered, apart from any layering: in its most ordered slice of 16 heavy atoms, the strongest Bragg peak off the normal has 0.81 of a lattice's amplitude, against 0.71 for random places. Of its 39 N atoms, the lower lead bonds to 3 and the upper to 4. Other samples, in r²SCAN: 4.69 (0.70 J/m² higher) and 4.24 (0.84 J/m² higher).", "r²SCAN": 3.6, "PBEsol": 3.42, "LAK": 3.76}], "agreement": {"margin": 0.02, "all methods": {"on_each_member's_sign": {"agree": 2, "disagree": 0}, "on_each_pair's_order": {"agree": 1, "disagree": 0}}, "PBEsol against r²SCAN": {"on_each_member's_sign": {"agree": 2, "disagree": 0}, "on_each_pair's_order": {"agree": 1, "disagree": 0}, "mean_difference": -0.185, "mean_absolute_difference_as_percent_of_the_mean_size": 5.8, "mean_absolute_difference_in_changes_between_members_as_percent_of_their_mean_size": 1.1}, "LAK against r²SCAN": {"on_each_member's_sign": {"agree": 2, "disagree": 0}, "on_each_pair's_order": {"agree": 1, "disagree": 0}, "mean_difference": 0.175, "mean_absolute_difference_as_percent_of_the_mean_size": 5.5, "mean_absolute_difference_in_changes_between_members_as_percent_of_their_mean_size": 3.4}}}, {"quantity": "the least rigid work of separation that was found, in J/m²", "methods_and_checks": ["Plane-wave DFT, at 0 K, with the other methods as single points. Each quenched film is another random sample. In our first ten, a film's three samples spanned a median 19% in resistance, and 5% (but up to 42%) in rigid work. So a difference of that size between members may be chance, however well the methods agree on it. The stack is parted at the weakest rigid cut that was found, which may run through the film, along one of its faces or just inside a lead. The rigid work of separation leaves each half's atoms as they were. Works of adhesion missed our lab check, on 12 similar pairs, nearly all with Cu. Clean cells at 0 K differed from the measurements, most of which were made hot, by 99% of their size on average (10 too high)."], "members": [{"member": "about 5 Å of melt-quenched TaN", "note": "The film is disordered, apart from any layering: in its most ordered slice of 16 heavy atoms, the strongest Bragg peak off the normal has 0.68 of a lattice's amplitude, against 0.62 for random places. Of its 19 N atoms, the lower lead bonds to 4 and the upper to 3. So its formula is only what was put in, and its own metal has less N to itself than in bulk TaN. The cut parts the whole film cleanly from the lower lead. Other samples, in r²SCAN: 3.14 and 2.90.", "r²SCAN": 2.78, "PBEsol": 2.96, "RPBE": 2.25}, {"member": "about 10 Å of melt-quenched TaN", "note": "The film is disordered, apart from any layering: in its most ordered slice of 16 heavy atoms, the strongest Bragg peak off the normal has 0.81 of a lattice's amplitude, against 0.71 for random places. Of its 39 N atoms, the lower lead bonds to 3 and the upper to 4. The cut parts the whole film cleanly from the upper lead. Other samples, in r²SCAN: 3.03 and 3.29.", "r²SCAN": 3.34, "PBEsol": 3.5, "RPBE": 2.73}], "agreement": {"margin": 0.05, "all methods": {"on_each_member's_sign": {"agree": 2, "disagree": 0}, "on_each_pair's_order": {"agree": 1, "disagree": 0}}, "PBEsol against r²SCAN": {"on_each_member's_sign": {"agree": 2, "disagree": 0}, "on_each_pair's_order": {"agree": 1, "disagree": 0}, "mean_difference": 0.17, "mean_absolute_difference_as_percent_of_the_mean_size": 5.6, "mean_absolute_difference_in_changes_between_members_as_percent_of_their_mean_size": 3.6}, "RPBE against r²SCAN": {"on_each_member's_sign": {"agree": 2, "disagree": 0}, "on_each_pair's_order": {"agree": 1, "disagree": 0}, "mean_difference": -0.57, "mean_absolute_difference_as_percent_of_the_mean_size": 18.6, "mean_absolute_difference_in_changes_between_members_as_percent_of_their_mean_size": 14.3}}}]}